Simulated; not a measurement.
{"formula": "NbRh3Zn2", "space_group": "Cmmm", "property": "Bader charges", "method": {"name": "r²SCAN, with Bader's analysis of the density", "program": "our DFT code", "known_error": "In our tests on over 100 crystals, our DFT code's and VASP's mean charges of an element differed by 0.01 e in the median, and by about 0.3 e at most, in perchlorates, where our DFT code's match a calculation with all the electrons."}, "notes": ["Sites are numbered by element in the order of the structure's list, and are given only where an element's atoms differ by 0.05 e or more.", "A Bader charge is not an oxidation state: in a salt it's usually smaller, and in an alloy it also counts how the atoms share the space.", "Our own script averages the atoms' charges, and gives any maximum of the density on a bond between two like atoms of a non-metal or metalloid to those atoms.", "Electrons between the atoms, as in an electride, count as an atom's unless the density has a maximum there."], "structure": {"cell": {"a": 4.347, "b": 13.03, "c": 6.023}, "sites": [["Nb", "4i", 0, 0.1575, 0], ["Rh", "4k", 0, 0, 0.2609], ["Rh", "8n", 0, 0.3318, 0.2488], ["Zn", "2b", 0.5, 0, 0], ["Zn", "2c", 0.5, 0, 0.5], ["Zn", "4j", 0, 0.1697, 0.5]], "relaxed_in": "r²SCAN", "starting_structure": "a calculated one from the Alexandria database"}, "values": {"mean_charges_e": {"Nb": 1.47, "Rh": -0.74, "Zn": 0.37}, "charges_of_unlike_sites_e": {"Rh1": -0.7, "Rh2": -0.76, "Zn1": 0.34, "Zn2": 0.42, "Zn3": 0.36}, "mean_basin_volumes_Å3": {"Nb": 12.1, "Rh": 17.0, "Zn": 11.2}}, "ground_state": {"method": "r²SCAN", "program": "our DFT code", "energy_above_hull_meV_per_atom": 15, "magnetic_order": "none"}, "run_times": {"this_property": ["Our DFT code, r²SCAN single point with Bader charges (12 atoms, 540 k-points): 18 s on 16 vCPUs (Intel Xeon)."]}}